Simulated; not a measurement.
{"formula": "CrSnO2", "space_group": "R-3m", "property": "magnetic ordering temperature, exchange couplings and magnons", "method": {"name": "r²SCAN linear response, with a classical Monte Carlo", "program": "The DFT code and UppASD 6.0.2"}, "notes": ["These values belong to the calculated collinear order, which may well not be the real one, and another order would have others.", "The spins are turned slightly, with all the electrons free to relax, and the energy is mapped on E = −Σ J e·e over pairs of unit vectors, so a positive J favours parallel spins.", "The response leaves out the U with which the crystal was relaxed.", "The model leaves out anisotropy, which can hold a collinear order against a small gain.", "The Curie–Weiss temperature is much rougher than an ordering temperature, and can have the wrong sign where couplings compete.", "A coupling's neighbours are the number of such pairs that an atom of its first site has, on average.", "The values leave out spin–orbit coupling.", "The remaining notes are on the crystal's structure and ground state.", "r²SCAN+U can choose the wrong magnetic order, or give one to a crystal that really has none."], "caution": "Some of these results are doubtful; see the notes after them.", "values": {"curie_temperature_K": null, "mean_field_temperature_K": null, "curie_weiss_temperature_K": 10, "model_keeps_the_order": false, "magnon_bandwidth_meV": null, "mean_spins_with_what_they_induce_μB": {"Cr": 2.98}, "chief_couplings": [{"pair": "Cr–Cr", "distance_Å": 3.06, "neighbours": 6, "J_meV": 0.54}, {"pair": "Cr–Cr", "distance_Å": 5.3, "neighbours": 6, "J_meV": -0.03}, {"pair": "Cr–Cr", "distance_Å": 6.12, "neighbours": 6, "J_meV": -0.3}, {"pair": "Cr–Cr", "distance_Å": 6.78, "neighbours": 6, "J_meV": 0.16}, {"pair": "Cr–Cr", "distance_Å": 7.44, "neighbours": 6, "J_meV": 0.06}, {"pair": "Cr–Cr", "distance_Å": 8.05, "neighbours": 12, "J_meV": -0.02}]}, "structure": {"cell": {"a": 3.062, "c": 19.649}, "sites": [["Cr", "3a", 0, 0, 0], ["Sn", "3b", 0, 0, 0.5], ["O", "6c", 0, 0, 0.3833]], "relaxed_in": "r²SCAN+U (U = 1 eV on Cr)", "starting_structure": "a calculated one from the Alexandria database"}, "ground_state": {"method": "r²SCAN+U", "program": "dft", "energy_above_hull_meV_per_atom": 95, "magnetic_order": "ferromagnetic", "kind_of_order_is_decided_in_this_method": false}, "notes_on_the_results": {"notes": ["An oxide or a halide without a gap is often a false metal, whose couplings can be far from the real crystal's.", "In this calculation it is a metal.", "All of one atom's couplings add up to: Cr +2.61 meV. The model fades them out between 12 and 24 Å, and each sum is of the faded ones, though the chief couplings are given whole.", "Cooled in UppASD, the model ends in a spiral with a period of about 21 Å, 0.20 meV per spin below this order. That gain is 13.5% of the cooled state's energy. In that state the Cr–Cr pairs at 3.06 Å that are parallel in this order have a mean cosine of +0.81, and the Cr–Cr pairs at 6.12 Å that are parallel in this order have a mean cosine of +0.34.", "In a classical Monte Carlo (UppASD) the cooled state orders at 5.6 K, against 12 K in mean field. Since that state isn't the collinear order that was calculated, neither of its temperatures is given as a value. Couplings from small turns may not hold so far from the calculated order, so they suggest only that turning some spins would lower it.", "The response is on a k-mesh of 2,000 points, with a smearing of 0.1 eV.", "A metal's distant couplings converge slowly. In our test on 142 metals of up to 16 atoms, by the force theorem, a k-mesh 1.5 times as fine, with the couplings faded out by 36 Å, changed the mean-field temperature by a median 1%. It changed those stiffnesses and magnon speeds that we would give as values by a median 3%, and one in ten by over 14%, and it reversed the order's stability against small turns in 9 of the metals.", "The remaining notes are on the crystal's structure and ground state.", "The magnetic order is undecided, since the lowest states are too close to rank with confidence.", "The crystal comes out as a metal with its U, which suits insulators: a U favours moments, and an order of charges or orbitals that would open a gap can be missed."]}, "run_times": {"this_property": ["r²SCAN single point (4 atoms, 338 k-points, spin-polarised, light settings): 12 s on 4 vCPUs (Intel Xeon).", "r²SCAN single point with exchange couplings (4 atoms, 2,000 k-points, spin-polarised): 5.2 min on 4 vCPUs (Intel Xeon).", "UppASD, classical Heisenberg Monte Carlo temperature scan with the model's ground state (1 spin and 547 couplings per cell, supercells of some thousands of spins): 11 min on 2 vCPUs (AMD EPYC).", "Together these used 44 vCPU-minutes."]}}